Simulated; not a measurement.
{"molecule": "V(tBu)Cl3", "what": "The cross section and rate for the ionisation of (tert-butyl)trichlorovanadium by electrons, with its polarisability, in the gas", "formula": "C4H9Cl3V", "ligands": {"tBu": "tert-butyl"}, "about": "Each species is calculated as one molecule in vacuum, in its lowest form found. Molecules are chosen to fill series, and some have never been made.", "note": "V(tBu)Cl3 has 1 further V–C contact at a bonding distance (2.40 Å) and 1 further V–H contact at a bonding distance (2.08 Å).", "series": ["The ions of M(tBu)Cl3, in the gas", "The ions of VCl3X, in the gas"], "method": {"structure": "The lowest form found of the neutral, a doublet, from starts that the learned potential OrbMol-v2 proposed. It was relaxed in ωB97X-D3(BJ), in PySCF.", "cross_section": "The binary-encounter-Bethe (BEB) model of Kim and Rudd (Phys. Rev. A 50, 3954), a formula with no fitted constant, on the binding and kinetic energies of Hartree–Fock orbitals from PySCF 2.15.1. Those are in def2-TZVP. The level with the largest share (37%) of the orbital that ωB97X-D3(BJ)'s ion lacks is moved to ωB97M-V's vertical ionisation energy, as is any that lies above that, and the others keep Hartree–Fock's energies, which are often too deep. The rates depend strongly on those levels, so they're rougher than the peak. It's the total over all the ions that a collision gives, but leaves out excitation followed by autoionisation. Orbitals of like energies are listed together. Atoms beyond Ne have that basis uncontracted, and SBKJC core potentials, after Huo and Kim (Chem. Phys. Lett. 319, 576). Ionisation from those cores is left out.", "on_G₀W₀'s_levels": "The same sum, on ωB97X-D3(BJ)'s orbitals in that basis, with their binding energies from PySCF's G₀W₀ (density-fitted, by analytic continuation), and with no level moved. Each estimates a band of the photoelectron spectrum, without spin–orbit coupling, though beyond about 20 eV a real band often breaks up into satellites. Levels that DFT puts deeper than 40 eV only keep DFT's energies, and are marked so. A level's make-up is Löwdin's, in the free atoms' orbitals. Each spin has levels of its own, which only roughly stand for the ion's multiplets.", "dipole_and_polarisability": "ωB97M-V without its VV10 term, in PySCF, with all electrons in x2c-TZVPPall and diffuse functions. The polarisability is the electronic part alone, from the dipole in small static fields."}, "checks_against_measurements": ["On 1 measured peak cross section of a transition metal's compound, BEB on Hartree–Fock's levels is off by 0.30 Å² (2.0%), but that is too few to judge. BEB on G₀W₀'s levels is off by 9.7%.", "The rates, and the cross sections away from the peak, aren't checked.", "On 23 measured first photoelectron bands of transition metals' compounds (mostly closed shells), G₀W₀ is off by a mean of 0.25 eV (2.6%) and at most 0.7 eV, which passes the limit of 5% that was set beforehand. Their deeper levels aren't checked.", "On 16 measured polarisabilities (of hydrides, halides, three metallocenes and OsO4), ωB97M-V is off by a mean of 0.31 Å³ (3.6%), which passes the limit of 6% that was set beforehand, as do its trends. It had no case like this one, so this counts as unchecked."], "doubts": ["Some of these results are doubtful; see the notes after them."], "vertical_ionisation_energy_eV": {"ωB97M-V": 8.69, "PBE0-D3(BJ)": 8.47, "r²SCAN-D4": 8.01, "B2GP-PLYP-D3(BJ)": 7.67}, "Hartree–Fock_orbitals_[binding_eV,kinetic_eV,electrons]": [[11.4, 43.8, 1], [11.6, 24.0, 1], [11.6, 32.2, 1], [11.6, 40.9, 1, "moved to the ionisation energy"], [11.7, 27.7, 1], [12.2, 23.8, 1], [12.4, 27.9, 3], [12.8, 24.1, 3], [12.9, 28.6, 1], [13.5, 31.3, 4], [13.9, 27.0, 2], [14.5, 42.2, 1], [14.6, 34.1, 2], [14.9, 32.6, 1], [15.3, 64.3, 1], [15.4, 29.0, 2], [15.9, 27.0, 1], [16.1, 39.9, 1], [16.4, 89.1, 1], [16.6, 35.9, 1], [16.7, 26.3, 1], [17.9, 26.6, 4], [18.3, 36.4, 1], [18.8, 25.8, 1], [21.3, 38.5, 1], [22.3, 37.0, 1], [26.9, 35.0, 3], [27.3, 34.8, 1], [28.7, 16.0, 6], [30.8, 34.8, 1], [31.7, 36.3, 1], [57.3, 74.6, 3], [59.8, 75.0, 3], [91.3, 41.2, 2], [307.0, 435.9, 8]], "BEB_cross_section_Å²": {"10 eV": 0.105, "12 eV": 0.338, "15 eV": 2.25, "20 eV": 7.05, "30 eV": 14.1, "50 eV": 20.3, "70 eV": 21.7, "100 eV": 21.2, "200 eV": 16.9, "500 eV": 9.98, "1000 eV": 6.06}, "its_peak": {"eV": 76, "Å²": 21.7}, "BEB_rate_coefficient_for_Maxwellian_electrons_m³_per_s": {"kT = 2 eV": {"value": 3.6e-16, "with_the_methods'_highest_and_lowest_ionisation_energies": [3.6e-16, 4.8e-16]}, "kT = 3 eV": {"value": 3.3e-15, "with_the_methods'_highest_and_lowest_ionisation_energies": [3.3e-15, 3.8e-15]}, "kT = 5 eV": {"value": 2.4e-14, "with_the_methods'_highest_and_lowest_ionisation_energies": [2.4e-14, 2.6e-14]}, "kT = 10 eV": {"value": 1.4e-13, "with_the_methods'_highest_and_lowest_ionisation_energies": [1.4e-13, 1.4e-13]}}, "on_G₀W₀'s_levels": {"G₀W₀_levels_[binding_eV,kinetic_eV,electrons,make-up]": [[9.1, 90.7, 1, "53% Cl 3p, 44% V 3d"], [9.7, 50.7, 1, "40% C 2p, 24% Cl 3p"], [9.8, 58.4, 1, "32% Cl 3p, 29% C 2p"], [11.1, 24.6, 2, "99% Cl 3p"], [11.5, 24.8, 1, "94% Cl 3p"], [11.5, 27.7, 3, "85% Cl 3p"], [12.0, 26.9, 4, "84% Cl 3p"], [12.2, 32.0, 1, "75% Cl 3p"], [12.5, 61.1, 1, "49% V 3d, 47% Cl 3p"], [12.6, 36.3, 4, "66% Cl 3p"], [12.9, 30.6, 2, "58% Cl 3p, 22% C 2p"], [13.0, 35.9, 2, "53% C 2p, 21% Cl 3p"], [13.3, 34.7, 1, "37% Cl 3p, 36% C 2p"], [13.4, 32.6, 1, "41% C 2p, 33% Cl 3p"], [14.1, 29.5, 2, "58% C 2p, 39% H 1s"], [14.6, 27.6, 2, "60% C 2p, 34% H 1s"], [15.1, 27.9, 2, "55% C 2p, 34% H 1s"], [16.2, 27.8, 4, "67% C 2p, 25% H 1s"], [16.4, 25.1, 2, "66% C 2p, 24% H 1s"], [19.0, 37.9, 2, "38% C 2p, 29% C 2s"], [23.3, 35.8, 4, "47% C 2s, 31% H 1s"], [24.3, 16.5, 6, "90% Cl 3s"], [26.3, 35.2, 2, "62% C 2s"], [49.6, 73.8, 2, "98% V 3p", "DFT's"], [51.1, 74.3, 4, "99% V 3p", "DFT's"], [78.2, 40.9, 2, "97% V 3s", "DFT's"], [280.6, 435.5, 8, "99% C 1s", "DFT's"]], "BEB_cross_section_Å²": {"10 eV": 0.0585, "12 eV": 0.565, "15 eV": 3.49, "20 eV": 9.36, "30 eV": 17.5, "50 eV": 24.1, "70 eV": 25.3, "100 eV": 24.6, "200 eV": 19.4, "500 eV": 11.3, "1000 eV": 6.84}, "its_peak": {"eV": 72, "Å²": 25.4}, "BEB_rate_coefficient_for_Maxwellian_electrons_m³_per_s": {"kT = 2 eV": 5.1e-16, "kT = 3 eV": 4.6e-15, "kT = 5 eV": 3.3e-14, "kT = 10 eV": 1.7e-13}, "agreement": "Its first level, at 9.08 eV, is 4% above ωB97M-V's vertical ionisation energy. Its peak is 17% above that on Hartree–Fock's levels, and its rate at kT = 3 eV is 40% above theirs."}, "in_ωB97M-V": {"dipole_moment_D": 4.68, "mean_polarisability_Å³": 19.5}, "atoms_in_ωB97X-D3(BJ)_Å": "V 0.000 0.000 0.000; C 0.466 -1.994 -2.066; C -0.085 -0.588 -1.883; C 0.919 0.529 -2.158; C -1.460 -0.371 -2.495; H -0.264 -2.744 -1.730; H 1.403 -2.147 -1.510; H 0.676 -2.171 -3.137; H 1.237 1.107 -1.251; H 0.501 1.301 -2.819; H 1.866 0.138 -2.552; H -1.387 -0.429 -3.596; H -2.163 -1.145 -2.155; H -1.877 0.614 -2.237; Cl -0.807 1.991 0.327; Cl -1.410 -1.470 0.713; Cl 1.931 -0.337 0.940", "notes_on_the_results": {"doubts": ["In the reference determinant of B2GP-PLYP-D3(BJ), V(tBu)Cl3 is a mixture of spins (⟨S²⟩ is 1.13, against 0.75 for a pure doublet), which makes B2GP-PLYP-D3(BJ) less sure."]}, "run_times": ["ωB97X-D3(BJ) relaxations of a neutral species, with its vibrations, and its single points in four functionals and with spin–orbit coupling, and its ions at that structure, its Hartree–Fock orbitals and its dipole in small fields, in PySCF (17 atoms): 2,856 s on 8 vCPUs (AMD EPYC).", "ωB97X-D3(BJ) single points of a neutral and its cation, with the neutral's Hartree–Fock orbitals and G0W0 levels, in PySCF (17 atoms): 515 s on 8 vCPUs (AMD EPYC)."]}